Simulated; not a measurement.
{"formula": "Sb2O3", "space_group": "C2/m", "property": "band gap under pressure", "method": {"name": "r²SCAN+rVV10, from cells of slightly less and more volume with the shape and atoms relaxed, at 0 K", "program": "dft", "known_error": "In our tests of r²SCAN on nine mostly stiff crystals without moments, the gap's dE/d ln V was on average 1.0 eV from the measured one and its dE/dP 7 meV per GPa, though a soft crystal's error per GPa can be many times that."}, "notes": ["Its molecules, chains or layers are only weakly bound to one another, so the modulus, and any slope per GPa, is rough.", "The slopes leave out spin–orbit coupling, which can change them.", "The remaining notes are on the crystal's structure and ground state.", "The gap in r²SCAN+rVV10 is typically 20 to 30% too narrow, by our tests."], "structure": {"cell": {"a": 14.536, "b": 4.136, "c": 5.848, "beta": 99.98}, "sites": [["Sb", "4i", 0.1013, 0, 0.3122], ["Sb", "4i", 0.3488, 0, 0.2304], ["O", "4i", 0.1511, 0, 0.6527], ["O", "4i", 0.2127, 0, 0.1694], ["O", "4i", 0.3798, 0, 0.5822]], "relaxed_in": "r²SCAN+rVV10", "starting_structure": "a calculated one from the Alexandria database"}, "values": {"gap_slope_with_pressure_meV_per_GPa": -85.9, "gap_slope_with_log_volume_eV": 1.94, "least_direct_gap_slope_with_log_volume_eV": 1.39, "hydrostatic_bulk_modulus_GPa": 22.5}, "measured": ["Measured on Sb2O3 (orthorhombic beta (valentinite), Pccn): bulk modulus 40 GPa (powder, 300 K, synchrotron XRD in diamond anvil cell).", "Measured on Sb2O3 (Pccn): bulk modulus 27 GPa (powder, high-pressure X-ray diffraction)."], "ground_state": {"method": "r²SCAN+rVV10", "program": "dft", "energy_above_hull_meV_per_atom": 36, "band_gap_eV": 3.21, "band_gap_with_spin_orbit_eV": 3.19, "magnetic_order": "none"}, "notes_on_the_results": {"notes": ["With 2% less and more volume (steps of 0.02 in ln V), and the shape and atoms relaxed, the pressure changes by +0.50 and −0.40 GPa, which is a bulk modulus of 22.5 GPa. Each 1% of volume changes a by 0.55%, b by 0.09% and c by 0.31%, and the angles too.", "The r²SCAN+rVV10 gap changes by −38 meV when squeezed and by +39 meV when stretched, so dE/d ln V is 1.94 eV and dE/dP is −85.9 meV per GPa.", "The least direct gap changes by −28 meV when squeezed and by +28 meV when stretched, so its dE/d ln V is 1.39 eV and its dE/dP is −61.7 meV per GPa.", "The remaining notes are on the crystal's structure and ground state.", "The crystal's relaxation began in space group P-1 with 10 atoms in the primitive cell, and ended within 0.03 Å of the higher symmetry of space group C2/m.", "The crystal lies 36 meV per atom above another structure of this formula, a measured one (COD 9007587) in space group Pccn, whose strongest bonds, judged by their lengths, form a three-dimensional network.", "Another structure of this formula, a measured one (COD 9007609) in space group Fd-3m, made of separate Sb₄O₆ molecules, lies 32 meV per atom below the crystal."]}, "run_times": {"this_property": ["r²SCAN+rVV10 relaxation in a fixed cell, 11 runs (10 atoms, 240 k-points): from 8 s (1 step) to 35 s (5 steps) on 16 vCPUs (Intel Xeon), summing to 3.8 min.", "r²SCAN+rVV10 single point with band energies, 3 runs (10 atoms, 60 k-points): from 6 s to 11 s (both of those: bands at 89 k-points) on 16 vCPUs (Intel Xeon), summing to 25 s.", "Together these used 67 vCPU-minutes."]}}